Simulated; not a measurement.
{"formula": "Y2SiO4(CO3)", "space_group": "P-1", "property": "infrared spectrum", "method": {"name": "r²SCAN, from the harmonic vibrations at Γ and the Born charges", "program": "dft", "known_error": "In our tests of r²SCAN on 200 measured infrared and Raman lines of 41 crystals, half of the frequencies were within 1.6% and nine in ten within 7%, soft ones worst, but no intensity was compared with a measurement."}, "notes": ["By symmetry, the optical modes are 33Ag, seen in Raman spectra alone; and 30Au, seen in infrared spectra alone.", "The lines are at their harmonic, transverse frequencies. Stability away from Γ wasn't calculated. Intensities are areas, averaged over directions and for a mole of the formula as it's written. A relative one has the largest as 100, and is null where symmetry forbids the line. Only the main shares of the kinetic energy are given. A line with no motion named may still stretch bonds.", "The remaining notes are on the crystal's structure and ground state.", "The gap in r²SCAN is typically 20 to 30% too narrow, by our tests."], "caution": "Some of these results are doubtful; see the notes after them.", "structure": {"cell": {"a": 6.464, "b": 6.579, "c": 6.654, "alpha": 95.62, "beta": 116.35, "gamma": 92.57}, "sites": [["Y", "2i", 0.2437, 0.3317, 0.3113], ["Y", "2i", 0.2489, 0.0858, 0.7983], ["Si", "2i", 0.2365, 0.842, 0.2587], ["C", "2i", 0.3054, 0.5891, 0.7666], ["O", "2i", 0.0204, 0.2483, 0.9377], ["O", "2i", 0.1567, 0.7159, 0.75], ["O", "2i", 0.1679, 0.0161, 0.4114], ["O", "2i", 0.2348, 0.4031, 0.6653], ["O", "2i", 0.3727, 0.6679, 0.4072], ["O", "2i", 0.3862, 0.9667, 0.1591], ["O", "2i", 0.4774, 0.3538, 0.122]], "relaxed_in": "r²SCAN", "starting_structure": "a measured one from the Crystallography Open Database"}, "values": {"infrared_active_lines": 30, "strongest_line_cm-1": 1472, "its_intensity_km_per_mol": 1642, "total_intensity_km_per_mol": 9503, "highest_polar_longitudinal_frequency_cm-1": 1548, "lines": [{"frequency_cm-1": 81, "symmetry": "Ag", "relative_intensity": null, "raman_active": true, "kinetic_energy": "Y 71%, O 23%"}, {"frequency_cm-1": 94, "symmetry": "Au", "relative_intensity": 4, "raman_active": false, "kinetic_energy": "Y 62%, O 34%"}, {"frequency_cm-1": 120, "symmetry": "Ag", "relative_intensity": null, "raman_active": true, "kinetic_energy": "Y 77%, O 20%"}, {"frequency_cm-1": 128, "symmetry": "Ag", "relative_intensity": null, "raman_active": true, "kinetic_energy": "Y 74%, O 23%"}, {"frequency_cm-1": 152, "symmetry": "Au", "relative_intensity": 2, "raman_active": false, "kinetic_energy": "Y 78%, O 20%"}, {"frequency_cm-1": 166, "symmetry": "Au", "relative_intensity": 2, "raman_active": false, "kinetic_energy": "Y 47%, O 44%"}, {"frequency_cm-1": 169, "symmetry": "Ag", "relative_intensity": null, "raman_active": true, "kinetic_energy": "Y 61%, O 31%"}, {"frequency_cm-1": 178, "symmetry": "Ag", "relative_intensity": null, "raman_active": true, "kinetic_energy": "O 56%, Y 29%"}, {"frequency_cm-1": 191, "symmetry": "Ag", "relative_intensity": null, "raman_active": true, "kinetic_energy": "Y 50%, O 36%"}, {"frequency_cm-1": 191, "symmetry": "Au", "relative_intensity": 9, "raman_active": false, "kinetic_energy": "Y 51%, O 40%"}, {"frequency_cm-1": 197, "symmetry": "Ag", "relative_intensity": null, "raman_active": true, "kinetic_energy": "Y 50%, O 44%"}, {"frequency_cm-1": 206, "symmetry": "Ag", "relative_intensity": null, "raman_active": true, "kinetic_energy": "O 59%, Y 33%"}, {"frequency_cm-1": 213, "symmetry": "Au", "relative_intensity": 5, "raman_active": false, "kinetic_energy": "O 73%, Y 18%"}, {"frequency_cm-1": 225, "symmetry": "Au", "relative_intensity": 9, "raman_active": false, "kinetic_energy": "O 71%, Y 23%"}, {"frequency_cm-1": 229, "symmetry": "Au", "relative_intensity": 27, "raman_active": false, "kinetic_energy": "O 64%, Y 30%"}, {"frequency_cm-1": 229, "symmetry": "Ag", "relative_intensity": null, "raman_active": true, "kinetic_energy": "O 51%, Y 40%"}, {"frequency_cm-1": 238, "symmetry": "Au", "relative_intensity": 22, "raman_active": false, "kinetic_energy": "O 68%, Y 25%"}, {"frequency_cm-1": 241, "symmetry": "Ag", "relative_intensity": null, "raman_active": true, "kinetic_energy": "O 79%"}, {"frequency_cm-1": 243, "symmetry": "Ag", "relative_intensity": null, "raman_active": true, "kinetic_energy": "O 59%, Y 28%", "motion": "stretches Y–O"}, {"frequency_cm-1": 265, "symmetry": "Au", "relative_intensity": 18, "raman_active": false, "kinetic_energy": "O 70%, Y 19%", "motion": "stretches Y–O"}, {"frequency_cm-1": 266, "symmetry": "Ag", "relative_intensity": null, "raman_active": true, "kinetic_energy": "O 94%"}, {"frequency_cm-1": 271, "symmetry": "Au", "relative_intensity": 12, "raman_active": false, "kinetic_energy": "O 67%, Y 18%", "motion": "stretches Y–O"}, {"frequency_cm-1": 282, "symmetry": "Au", "relative_intensity": 22, "raman_active": false, "kinetic_energy": "O 65%, Y 28%", "motion": "stretches Y–O"}, {"frequency_cm-1": 285, "symmetry": "Ag", "relative_intensity": null, "raman_active": true, "kinetic_energy": "O 80%", "motion": "stretches Y–O"}, {"frequency_cm-1": 291, "symmetry": "Ag", "relative_intensity": null, "raman_active": true, "kinetic_energy": "O 67%", "motion": "stretches Y–O"}, {"frequency_cm-1": 316, "symmetry": "Au", "relative_intensity": 2, "raman_active": false, "kinetic_energy": "O 84%"}, {"frequency_cm-1": 316, "symmetry": "Ag", "relative_intensity": null, "raman_active": true, "kinetic_energy": "O 74%", "motion": "stretches Y–O"}, {"frequency_cm-1": 324, "symmetry": "Ag", "relative_intensity": null, "raman_active": true, "kinetic_energy": "O 73%, Y 17%", "motion": "stretches Y–O"}, {"frequency_cm-1": 326, "symmetry": "Au", "relative_intensity": 10, "raman_active": false, "kinetic_energy": "O 82%", "motion": "stretches Y–O"}, {"frequency_cm-1": 329, "symmetry": "Au", "relative_intensity": 10, "raman_active": false, "kinetic_energy": "O 80%", "motion": "turns SiO₄ groups"}, {"frequency_cm-1": 351, "symmetry": "Ag", "relative_intensity": null, "raman_active": true, "kinetic_energy": "O 85%", "motion": "stretches Y–O"}, {"frequency_cm-1": 352, "symmetry": "Ag", "relative_intensity": null, "raman_active": true, "kinetic_energy": "O 92%", "motion": "turns CO₃ groups"}, {"frequency_cm-1": 354, "symmetry": "Au", "relative_intensity": 3, "raman_active": false, "kinetic_energy": "O 95%", "motion": "turns CO₃ groups"}, {"frequency_cm-1": 413, "symmetry": "Ag", "relative_intensity": null, "raman_active": true, "kinetic_energy": "O 99%", "motion": "bends SiO₄ groups"}, {"frequency_cm-1": 419, "symmetry": "Ag", "relative_intensity": null, "raman_active": true, "kinetic_energy": "O 91%", "motion": "bends SiO₄ groups"}, {"frequency_cm-1": 439, "symmetry": "Au", "relative_intensity": 1, "raman_active": false, "kinetic_energy": "O 89%", "motion": "bends SiO₄ groups"}, {"frequency_cm-1": 462, "symmetry": "Au", "relative_intensity": 0, "raman_active": false, "kinetic_energy": "O 92%", "motion": "bends SiO₄ groups"}, {"frequency_cm-1": 502, "symmetry": "Au", "relative_intensity": 14, "raman_active": false, "kinetic_energy": "O 75%, Si 24%", "motion": "bends SiO₄ groups"}, {"frequency_cm-1": 526, "symmetry": "Ag", "relative_intensity": null, "raman_active": true, "kinetic_energy": "O 80%, Si 18%", "motion": "bends SiO₄ groups"}, {"frequency_cm-1": 526, "symmetry": "Au", "relative_intensity": 12, "raman_active": false, "kinetic_energy": "O 77%, Si 20%", "motion": "bends SiO₄ groups"}, {"frequency_cm-1": 543, "symmetry": "Ag", "relative_intensity": null, "raman_active": true, "kinetic_energy": "O 75%, Si 23%", "motion": "bends SiO₄ groups"}, {"frequency_cm-1": 553, "symmetry": "Au", "relative_intensity": 12, "raman_active": false, "kinetic_energy": "O 75%, Si 22%", "motion": "bends SiO₄ groups"}, {"frequency_cm-1": 572, "symmetry": "Ag", "relative_intensity": null, "raman_active": true, "kinetic_energy": "O 74%, Si 23%", "motion": "bends SiO₄ groups"}, {"frequency_cm-1": 689, "symmetry": "Au", "relative_intensity": 0, "raman_active": false, "kinetic_energy": "O 90%", "motion": "bends CO₃ groups"}, {"frequency_cm-1": 694, "symmetry": "Ag", "relative_intensity": null, "raman_active": true, "kinetic_energy": "O 91%", "motion": "bends CO₃ groups"}, {"frequency_cm-1": 725, "symmetry": "Ag", "relative_intensity": null, "raman_active": true, "kinetic_energy": "O 93%", "motion": "bends CO₃ groups"}, {"frequency_cm-1": 727, "symmetry": "Au", "relative_intensity": 0, "raman_active": false, "kinetic_energy": "O 92%", "motion": "bends CO₃ groups"}, {"frequency_cm-1": 828, "symmetry": "Au", "relative_intensity": 40, "raman_active": false, "kinetic_energy": "O 70%, Si 29%", "motion": "stretches Si–O antisymmetrically"}, {"frequency_cm-1": 838, "symmetry": "Ag", "relative_intensity": null, "raman_active": true, "kinetic_energy": "O 70%, Si 28%", "motion": "stretches Si–O"}, {"frequency_cm-1": 842, "symmetry": "Au", "relative_intensity": 14, "raman_active": false, "kinetic_energy": "C 75%, O 25%", "motion": "bends CO₃ groups"}, {"frequency_cm-1": 847, "symmetry": "Ag", "relative_intensity": null, "raman_active": true, "kinetic_energy": "C 74%, O 25%", "motion": "bends CO₃ groups"}, {"frequency_cm-1": 873, "symmetry": "Au", "relative_intensity": 19, "raman_active": false, "kinetic_energy": "O 86%", "motion": "stretches Si–O"}, {"frequency_cm-1": 882, "symmetry": "Ag", "relative_intensity": null, "raman_active": true, "kinetic_energy": "O 87%", "motion": "stretches Si–O"}, {"frequency_cm-1": 927, "symmetry": "Au", "relative_intensity": 57, "raman_active": false, "kinetic_energy": "O 61%, Si 39%", "motion": "stretches Si–O antisymmetrically"}, {"frequency_cm-1": 932, "symmetry": "Ag", "relative_intensity": null, "raman_active": true, "kinetic_energy": "O 59%, Si 41%", "motion": "stretches Si–O antisymmetrically"}, {"frequency_cm-1": 944, "symmetry": "Au", "relative_intensity": 59, "raman_active": false, "kinetic_energy": "O 55%, Si 44%", "motion": "stretches Si–O antisymmetrically"}, {"frequency_cm-1": 977, "symmetry": "Ag", "relative_intensity": null, "raman_active": true, "kinetic_energy": "O 59%, Si 40%", "motion": "stretches Si–O antisymmetrically"}, {"frequency_cm-1": 1109, "symmetry": "Au", "relative_intensity": 0, "raman_active": false, "kinetic_energy": "O 99%", "motion": "stretches C–O symmetrically"}, {"frequency_cm-1": 1113, "symmetry": "Ag", "relative_intensity": null, "raman_active": true, "kinetic_energy": "O 99%", "motion": "stretches C–O symmetrically"}, {"frequency_cm-1": 1403, "symmetry": "Ag", "relative_intensity": null, "raman_active": true, "kinetic_energy": "C 74%, O 26%", "motion": "stretches C–O antisymmetrically"}, {"frequency_cm-1": 1451, "symmetry": "Au", "relative_intensity": 93, "raman_active": false, "kinetic_energy": "C 73%, O 27%", "motion": "stretches C–O antisymmetrically"}, {"frequency_cm-1": 1472, "symmetry": "Au", "relative_intensity": 100, "raman_active": false, "kinetic_energy": "C 73%, O 27%", "motion": "stretches C–O antisymmetrically"}, {"frequency_cm-1": 1480, "symmetry": "Ag", "relative_intensity": null, "raman_active": true, "kinetic_energy": "C 73%, O 26%", "motion": "stretches C–O antisymmetrically"}]}, "ground_state": {"method": "r²SCAN", "program": "dft", "energy_above_hull_meV_per_atom": 0, "magnetic_order": "none"}, "notes_on_the_results": {"notes": ["The second strongest line, at 1451 cm⁻¹, is 93% as strong as the strongest, so a small error could make them change places.", "The Born charges, as means over directions and each element's atoms, are 3.87 for Y, 3.25 for Si, 2.52 for C and −1.93 for O."]}, "run_times": {"this_property": ["r²SCAN DFPT Γ-point phonons, permittivity and Born charges with their ground state (22 atoms, 48 k-points, 48-point k-mesh for the density and further k-points of its own for the field's response): 43 s on 16 vCPUs (AMD EPYC)."]}}